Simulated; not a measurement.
{"formula": "Sr2Bi2O2S3", "space_group": "C2/m", "property": "doping limits", "method": {"name": "r²SCAN supercells of the charged native defects, at one k-point, corrected for their size, and set against HSE06's band edges", "program": "VASP 6.6.1, with our DFT code for the band edges and the permittivity, and pydefect 0.10.1 for the correction", "known_error": "Where two crystals' limits differed by 0.75 eV or more, the one with the lower value had reached the higher measured carrier density in 26 of 26 p-type pairs, mostly against three oxides, and 36 of 47 n-type ones, and in wide gaps the limits can be too hopeful by 0.7 eV or more."}, "notes": ["The limits are from vacancies of Sr, Bi, O and S; interstitial Sr, Bi, O and S; the antisites O on Sr, O on Bi, S on Sr, S on Bi, Sr on O, Sr on S, Bi on O, Bi on Sr, Sr on Bi and Bi on S. Net charges are in brackets, with any spin. With its electrons paired, each is taken at its usual charges, or, if it has none, at growing charges of both signs, up to one that is too great for it, and beyond 4 only as far as its ions' full charges lead. Unpaired electrons are tried where one of those states has a level for them. A listed state needn't be the defect's stable one anywhere in the gap, and at a high charge may include carriers that the host traps beside it. The supercell has 54 atoms, and its images lie 10.0 Å apart. There, at one mean-value k-point, away from Γ, VASP relaxed 112 defect structures with PBEsol, and then, with r²SCAN, each defect's best at each charge that it held. A relaxation stops, often at its first step in the second functional, once it is predicted to gain under 4 meV more in the first or 8 meV in the second, and that gain is counted. One that runs out of steps may have up to 50 meV left. The size correction (after Kumagai and Oba) uses a static permittivity of 12 to 109 by axis.", "A limit is the Fermi level at which the first of these native defects costs nothing, and says nothing of whether a dopant dissolves or is shallow.", "The remaining notes are on the crystal's structure and ground state.", "Without spin–orbit coupling, the gap in r²SCAN of a compound of Pb, Bi or Po can be far wider than the real one, as it is in PbTe and Bi₂Te₃.", "With spin–orbit coupling a gap in r²SCAN is usually too narrow, so it needn't be nearer the real one than the gap without."], "structure": {"cell": {"a": 13.143, "b": 3.981, "c": 9.514, "beta": 124.19}, "sites": [["Sr", "4i", 0.0981, 0, 0.3913], ["Bi", "4i", 0.3079, 0, 0.8642], ["O", "4i", 0.313, 0, 0.6509], ["S", "2a", 0, 0, 0], ["S", "4i", 0.3705, 0, 0.2865]], "relaxed_in": "r²SCAN", "starting_structure": "a calculated one, made by putting other elements into a structure from the Materials Project or the Crystallography Open Database and relaxing it with the learned potential PET-OMat"}, "values": {"host_band_gap_eV": 2.08, "p_type_limit_above_valence_band_eV": 0.85, "n_type_limit_below_conduction_band_eV": 0.3, "growth_for_these_limits": "the best for each doping"}, "ground_state": {"method": "r²SCAN", "program": "our DFT code", "energy_above_hull_meV_per_atom": 0, "magnetic_order": "none"}, "notes_on_the_results": {"notes": ["Aligned by the mean electrostatic potential, HSE06's valence-band top lies 0.25 eV below r²SCAN's, and its conduction-band bottom 0.04 eV above r²SCAN's, whose gap is 1.78 eV with the supercell's settings. These values leave out spin–orbit coupling, which narrows the ground state's gap by 0.47 eV. The chemical potentials are bounded by the crystal's competing phases, calculated in our DFT code with r²SCAN at 0 K, and by O₂ at 1000 K and 1 bar, with free energies from CODATA and the NIST-JANAF tables. Any lower form of its own formula is ignored.", "p-type limit: 0.85 eV, counted from the valence-band top into the gap. With the Fermi level there, Bi on Sr (+) costs nothing. This is in the growth that favours p-type doping most, with chemical potentials, counted from the elements at 0 K, of −4.15 eV for Sr, 0.00 eV for Bi, −2.40 eV for O and −0.77 eV for S, in equilibrium with elemental Bi, solid SrS from the Materials Project and solid SrSO₄ from the Materials Project.", "In that growth, with the Fermi level at the valence-band top, the formation energies, in the order in which the donors would pin it, are −0.85 eV for Bi on Sr (+), −0.61 eV for the S vacancy (2+), −0.46 eV for the O vacancy (2+), 0.93 eV for Bi on O (5+), 0.40 eV for S on Sr (2+), 1.02 eV for Sr on S (4+), 1.14 eV for Bi on O (3+), 1.21 eV for interstitial Bi (3+), 2.05 eV for interstitial Bi (5+), 1.80 eV for Bi on O (4+, spin 1/2), 2.31 eV for Sr on O (4+), 0.60 eV for the S vacancy (+, spin 1/2), 0.62 eV for the O vacancy (+, spin 1/2), 2.16 eV for Sr on S (3+, spin 1/2), 2.16 eV for interstitial Bi (2+, spin 1/2), 2.25 eV for Bi on O (2+, spin 1/2), 2.25 eV for interstitial Sr (2+), 3.48 eV for Sr on O (3+, spin 1/2), 3.23 eV for Sr on S (2+), 1.91 eV for S on Bi (+), 4.19 eV for Sr on O (2+), 2.27 eV for S on Sr (+, spin 1/2), 5.69 eV for O on Bi (2+, spin 1/2), 3.07 eV for Bi on O (+), 4.87 eV for Sr on S (+, spin 1/2) and 6.79 eV for O on Bi (+). Where a defect costs more at a greater charge, by these energies it never takes that charge with the Fermi level in the gap. Bi on Sr (+) has 3 O at 2.18 to 2.22 Å and 1 S at 3.10 Å, where Sr had 3 O at 2.45 to 2.50 Å and 3 S at 3.18 to 3.25 Å (of which 2 S are now 3.46 Å away).", "n-type limit: 0.30 eV, counted from the conduction-band bottom into the gap. With the Fermi level there, the Bi vacancy (3−) costs nothing. By HSE06's edges that is too near the edge to tell whether n-type doping is hindered. This is in the same growth.", "In that growth, with the Fermi level at the conduction-band bottom, the formation energies, in the order in which the acceptors would pin it, are −0.90 eV for the Bi vacancy (3−), −0.29 eV for Sr on Bi (−), −0.40 eV for the Sr vacancy (2−), −0.33 eV for interstitial O (2−), −0.17 eV for S on Sr (4−), −0.07 eV for O on Sr (4−), 0.51 eV for O on Bi (3−), 0.49 eV for the S vacancy (2−), 0.87 eV for S on Sr (3−, spin 1/2), 0.63 eV for interstitial S (2−), 1.09 eV for O on Sr (3−, spin 1/2), 0.78 eV for the Bi vacancy (2−, spin 1/2), 1.04 eV for S on Sr (2−), 1.15 eV for O on Sr (2−), 0.94 eV for Bi on S (−), 2.21 eV for O on Bi (2−, spin 1/2), 1.17 eV for the S vacancy (−, spin 1/2), 3.50 eV for Bi on O (2−, spin 1/2), 1.80 eV for interstitial S (−, spin 1/2), 4.92 eV for Sr on S (2−), 3.42 eV for O on Sr (−, spin 1/2), 4.01 eV for Bi on O (−) and 4.19 eV for O on Bi (−, spin 1). For Sr on S (4−) and Bi on O (3−) there is only a rough estimate from PBEsol, by which each would pin the Fermi level later. Around the Bi vacancy (3−), its nearest O (at first 2.07 Å away) moves about 0.25 Å outwards.", "Interstitial Bi (4+), O on Sr (2+), O on Sr (+), O on Bi (3+), S on Sr (4+), S on Sr (3+), Bi on Sr (3+) and Bi on Sr (2+) are left out, since each doesn't hold that charge here, and takes electrons from the valence band or from distant atoms. O on Bi (5−), O on Bi (4−), Sr on O (2−) and Sr on S (−) are left out, since each doesn't hold that charge here, and gives electrons to the conduction band or to distant atoms. Whether a defect holds a charge was tested only in PBEsol or r²SCAN, so a state that is left out might be held with the Fermi level between r²SCAN's band edge and HSE06's. A hole or an electron in a wide orbital that is made of a band's own states is taken to move with that band's edge from r²SCAN to HSE06. The formation energies above include that change, which is 0.50 eV for interstitial Bi (5+), 0.50 eV for O on Bi (+), 0.25 eV for O on Bi (2+, spin 1/2), 0.25 eV for O on Sr (−, spin 1/2) and 0.25 eV for O on Bi (−, spin 1)."]}, "run_times": {"this_property": ["Our DFT code, r²SCAN single point (9 atoms, 48 k-points): 7 s on 4 vCPUs (AMD EPYC).", "Our DFT code, HSE06 single point with band energies (9 atoms, 54 k-points, bands at 4 k-points): 1.7 min on 16 vCPUs (Intel Xeon).", "Our DFT code, r²SCAN single point with band energies (9 atoms, 108 k-points, bands at 4 k-points): 9 s on 4 vCPUs (Intel Xeon 6975P-C).", "Our DFT code, r²SCAN DFPT Γ-point phonons, permittivity and Born charges with their ground state (9 atoms, 81 k-points, further k-points of its own for the field's response): 54 s on 16 vCPUs (AMD EPYC).", "Our DFT code, r²SCAN DFPT Γ-point phonons with their ground state (9 atoms, 300 k-points): 41 s on 16 vCPUs (AMD EPYC).", "pydefect, finite-size charge corrections, 164 runs: 2 to 4 s each on 4 vCPUs, summing to 5.8 min.", "Its runs, timed or not, include those on the perfect crystal, and any on an element, but not those behind its hull of competing phases."]}}